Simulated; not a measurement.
{"formula": "CsLiPuCl6", "space_group": "P-31c", "property": "magnetic ground state among collinear orders", "method": {"name": "r²SCAN+rVV10", "program": "dft", "known_error": "On compounds of Ce, Yb and the actinides in our tests, it told rightly whether a magnet has a net moment or is an antiferromagnet in 29 of 41, and gave moments to 30 of 43 that have no magnetic order."}, "notes": ["The moments are spins alone, and a site's is that within a sphere whose radius is about 0.4 of its atom's shortest bond.", "The values with spin–orbit coupling rest on a further run, with no atom moved and the spins started along c. All the others leave it out. A small change in an actinide's spin doesn't show that the coupling matters little.", "A partly filled 5f shell has several states in r²SCAN, and a calculation can end in one that is up to 0.1 eV per atom above the lowest, with another gap and another ranking of the magnetic orders.", "The moments on plutonium are the spins alone, without the orbital moment, which opposes the spin and is usually as large or larger. The real moments on plutonium, and their order, may be quite different, or they may vanish.", "r²SCAN puts the filled 5f levels of plutonium too high and the empty ones too low, so the real gap may be much wider than r²SCAN's, as it was by 1.5 to 2 eV in our tests of three dioxides.", "With spin–orbit coupling a gap in r²SCAN+rVV10 is usually too narrow, so it needn't be nearer the real one than the gap without."], "caution": "Some of these results are doubtful; see the notes after them.", "values": {"magnetic_order": "ferromagnetic", "kind_of_order_is_decided_in_this_method": false, "net_moment_μB_per_formula_unit": 4.0, "magnetisation_T": 0.16, "site_moments_μB": {"Pu": 3.85}, "with_spin_orbit": {"sizes_of_spin_moments_μB": {"Pu": 3.67}, "net_spin_moment_μB_per_formula_unit": 3.86}, "without_it_on_the_same_k_points": {"sizes_of_spin_moments_μB": {"Pu": 3.85}, "net_spin_moment_μB_per_formula_unit": 4.0}, "list_of_orders_from_another_structure_or_filling": [{"order": "spins opposed in 2/3 of the Pu–Pu pairs at 6.67 Å and 1/3 at 8.65 Å", "energy_meV_per_magnetic_atom": -217}, {"order": "spins opposed in 2/3 of the Pu–Pu pairs at 6.67 Å and 2/3 at 8.65 Å", "energy_meV_per_magnetic_atom": -217}, {"order": "spins opposed in 2/3 of the Pu–Pu pairs at 6.67 Å and half at 8.65 Å", "energy_meV_per_magnetic_atom": -212}, {"order": "spins opposed in none of the Pu–Pu pairs at 6.67 Å and all at 8.65 Å", "energy_meV_per_magnetic_atom": 0.0}, {"order": "parallel spins", "energy_meV_per_magnetic_atom": 0}]}, "structure": {"cell": {"a": 6.673, "c": 15.479}, "sites": [["Cs", "2b", 0, 0, 0], ["Li", "2c", "1/3", "2/3", 0.25], ["Pu", "2d", "2/3", "1/3", 0.25], ["Cl", "12i", -0.0045, 0.3641, 0.655]], "relaxed_in": "r²SCAN+rVV10", "starting_structure": "a calculated one from the Alexandria database"}, "ground_state": {"method": "r²SCAN+rVV10", "program": "dft", "energy_above_hull_meV_per_atom": 45}, "notes_on_the_results": {"notes": ["By their coarse meshes of k-points, the list's energies can be several meV off.", "The magnetic order is undecided, since the lowest states are too close to rank with confidence. One of them has opposed spins and no net moment, and the values are for another.", "This is the lowest state found from six collinear starts. The list's distances and energies, per Pu, are from rougher runs with fewer k-points, on the structure to which parallel spins first relaxed. With the two compared states relaxed and with the full k-points, the best other state (spins opposed in none of the pairs at 6.67 Å and all at 8.65 Å) lies within 0.1 meV per Pu of it. The list leaves out further states, from 0.0 up.", "Parallel spins gain 232 meV per Pu by a distortion that changes the crystal's symmetry, to which an opposed order led, and the comparison allows for that. Much of that gain may come from another filling of the f orbitals, and not from the atoms' moves.", "A distortion to a lower symmetry strains the crystal by up to 1.4% and shifts atoms by up to 0.06 Å, which is averaged out in the structure that is given.", "The list is from before parallel spins gained 232 meV per Pu, so its differences hold much of that gain, and aren't couplings of the spins."]}}